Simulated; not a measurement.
{"formula": "CuAgAuZn3", "space_group": "P2_1/m", "property": "Bader charges", "method": {"name": "r²SCAN, with Bader's analysis of the density", "program": "our DFT code", "known_error": "In our tests on over 100 crystals, our DFT code's and VASP's mean charges of an element differed by 0.01 e in the median, and by about 0.3 e at most, in perchlorates, where our DFT code's match a calculation with all the electrons."}, "notes": ["Sites are numbered by element in the order of the structure's list, and are given only where an element's atoms differ by 0.05 e or more.", "A Bader charge is not an oxidation state: in a salt it's usually smaller, and in an alloy it also counts how the atoms share the space.", "Our own script averages the atoms' charges, and gives any maximum of the density on a bond between two like atoms of a non-metal or metalloid to those atoms.", "Electrons between the atoms, as in an electride, count as an atom's unless the density has a maximum there.", "The values leave out spin–orbit coupling."], "caution": "The crystal's structure or ground state is in some doubt; see the notes after the results.", "values": {"mean_charges_e": {"Cu": -0.11, "Ag": -0.06, "Au": -0.48, "Zn": 0.22}, "charges_of_unlike_sites_e": {"Zn1": 0.22, "Zn2": 0.28, "Zn3": 0.15}, "mean_basin_volumes_Å3": {"Cu": 13.6, "Ag": 16.1, "Au": 19.0, "Zn": 13.6}}, "structure": {"cell": {"a": 7.94, "b": 2.85, "c": 8.263, "beta": 106.8}, "sites": [["Cu", "2e", 0.1352, 0.25, 0.2789], ["Ag", "2e", 0.1169, 0.25, 0.6234], ["Au", "2e", 0.6235, 0.25, 0.1355], ["Zn", "2e", 0.1133, 0.25, 0.9497], ["Zn", "2e", 0.635, 0.25, 0.796], ["Zn", "2e", 0.6373, 0.25, 0.4791]], "relaxed_in": "r²SCAN", "starting_structure": "a calculated one from the Alexandria database"}, "ground_state": {"method": "r²SCAN", "program": "our DFT code", "energy_above_hull_meV_per_atom": 109, "magnetic_order": "none"}, "notes_on_the_results": {"notes": ["The remaining notes are on the crystal's structure and ground state.", "Started from a learned potential's guess instead, DFT relaxes the crystal into another form, with space group P2_1/m and 14.60 Å³ per atom, which is 68 meV per atom lower, and which the energy above the hull doesn't count."]}, "run_times": {"this_property": ["Our DFT code, r²SCAN single point with Bader charges (12 atoms, 480 k-points): 32 s on 16 vCPUs (Intel Xeon)."]}}